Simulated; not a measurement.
{"formula": "KO2", "space_group": "I4/mmm", "property": "relaxed structure and ground state", "method": {"name": "AM05", "program": "VASP 6.6.1", "in_general": "The crystal is relaxed with density functional theory in VASP, a plane-wave PAW code, using AM05, a GGA functional, with spin. DFT starts from a learned potential's guess (PET-MAD or PET-OMat) where that lies near the starting structure, and from the starting structure too where the guess goes far. A few collinear magnetic orders are tried wherever a moment survives, and the relaxation keeps the starting symmetry unless such an order lowers it. All this is at 0 K, for perfectly ordered crystals, without zero-point energy, spin–orbit coupling, a Hubbard U or long-range dispersion forces. VASP gives the energies, forces and stresses, and our own optimiser moves the atoms and the cell, with the stress corrected for the finite cutoff.", "caveats": ["The ground state's runs didn't search the filling of the open d or f shell, so a state of lower energy, perhaps with a gap, may have been missed."]}, "structure": {"cell": {"a": 3.926, "c": 6.679}, "sites": [["K", "2a", 0, 0, 0], ["O", "4e", 0, 0, 0.4003]], "relaxed_in": "AM05", "starting_structure": "a measured one from the Crystallography Open Database", "before_relaxation": {"space_group": "I4/mmm", "cell": {"a": 4.033, "c": 6.699}, "sites": [["K", "2a", 0, 0, 0], ["O", "4e", 0, 0, 0.4045]]}}, "values": {"volume_Å3_per_atom": 17.16, "density_g_per_cm3": 2.29, "band_gap_eV": 0.0, "magnetic_order": "ferromagnetic", "net_spin_moment_μB_per_formula_unit": 1.0, "largest_atomic_spin_moment_μB": 0.32}, "measured": ["Measured at an unlisted temperature: a = 4.033 Å and c = 6.699 Å (Abrahams and Kalnajs, Acta Crystallographica 8, 503, 1955; COD 2310803). The relaxed volume is 5.5% smaller. In the measured cell, the relaxed fractional coordinates put every atom within 0.03 Å of its measured place."], "notes_on_the_results": {"notes": ["Relaxed KO₂: space group I4/mmm, 3 atoms in the primitive cell, 17.16 Å³ per atom, 2.29 g/cm³", "Neighbours: K has 10 O (2 at 2.67 and 8 at 2.86 Å). O has 1 O at 1.33 Å and 5 K (1 at 2.67 and 4 at 2.86 Å). The shortest K–K distance is 3.93 Å.", "Elemental O couldn't be calculated in AM05, so there is no formation energy.", "Magnetism: ferromagnetic, with a net moment of 1.00 μB per formula unit (μ₀M = 0.226 T). The moments within atomic spheres, whose radii are about 0.4 of each atom's shortest bond and so grow with it, are O 0.32 μB.", "This is the lowest state found from six collinear starts. On the structure relaxed from parallel spins, rougher runs with fewer k-points give the states these energies in meV per O, by the share of O–O pairs that are opposed: parallel, 0; 1/4 at 3.42 Å and half at 3.93 Å, +12.5; half at 3.42 Å and half at 3.93 Å, +19.3; half at 3.42 Å and all at 3.93 Å, +38. With each relaxed and with the full k-points, the best other state of short period lies 15.0 meV per O higher. An order that turns over less often, as with two layers up and two down, or unevenly, as with one spin in four, lies closer to parallel spins, at +11.7 meV per O with the full k-points, but isn't counted as the best other state. The list leaves out further states, from +46 up.", "Band gap (AM05): none, so it is a metal. The density of states at the Fermi level, averaged over about 0.1 eV, is 0.80 per eV per atom. Its spin polarisation is 100%, in favour of the minority spin. It is a half-metal: the majority spin has a gap of 4.80 eV, with the Fermi level 0.64 eV above the gap's lower edge. But its O₂ or O₃ groups have unpaired electrons, which AM05 spreads into a band. The superoxides of K, Rb and Cs are really insulators (Kováčik et al., 2012, arXiv:1206.1423), and this crystal may well be one too."]}, "run_times": {"this_calculation": ["VASP, AM05 single point, 10 runs: from 7 s (3 atoms, 245 k-points, light settings) to 5.7 min (6 atoms, 1,152 k-points, spin-polarised) on 16 vCPUs, summing to 14 min.", "The learned potential PET-OMat, finite-difference Hessian to precondition DFT's relaxation, 4 runs: from 7 s (3 atoms) to 7 s (12 atoms) on 4 vCPUs (Intel Xeon), summing to 28 s.", "VASP, AM05 relaxation, 4 runs (spin-polarised): from 69 s (3 atoms, 432 k-points, 4 steps) to 6.3 min (12 atoms, 96 k-points, 4 steps) on 16 vCPUs (AMD EPYC), summing to 13 min.", "VASP, AM05 single point with band energies (3 atoms, 2,304 k-points, bands at 229 k-points, spin-polarised): 55 s on 16 vCPUs (AMD EPYC).", "Together these used 7.5 vCPU-hours."]}}